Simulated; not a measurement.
{"formula": "Rb2MnCl2F2", "space_group": "I4/mmm", "property": "band gap and magnetic moments under pressure", "method": {"name": "r²SCAN+U (U = 1.7 eV on Mn), from cells of slightly less and more volume with the shape and atoms relaxed, at 0 K", "program": "dft", "known_error": "In our tests of r²SCAN on nine mostly stiff crystals without moments, the gap's dE/d ln V was on average 1.0 eV from the measured one and its dE/dP 7 meV per GPa, though a soft crystal's error per GPa can be many times that, and those tests say nothing of a magnet's slopes."}, "notes": ["The remaining notes are on the crystal's structure and ground state.", "In our tests on five chlorides and bromides, the gap in r²SCAN with a U was up to 1.5 eV too narrow. We have tested no fluoride, whose gap may be several eV too narrow.", "r²SCAN+U can choose the wrong magnetic order, or give one to a crystal that really has none."], "values": {"gap_slope_with_pressure_meV_per_GPa": 78.5, "gap_slope_with_log_volume_eV": -2.28, "least_direct_gap_slope_with_log_volume_eV": -2.47, "log_moment_slope_with_log_volume": 0.03, "hydrostatic_bulk_modulus_GPa": 29.0}, "structure": {"cell": {"a": 4.462, "c": 15.764}, "sites": [["Rb", "4e", 0, 0, 0.3728], ["Mn", "2a", 0, 0, 0], ["Cl", "4e", 0, 0, 0.1588], ["F", "4c", 0, 0.5, 0]], "relaxed_in": "r²SCAN+U (U = 1.7 eV on Mn)", "starting_structure": "a calculated one from the Alexandria database"}, "ground_state": {"method": "r²SCAN+U", "program": "dft", "energy_above_hull_meV_per_atom": 17, "band_gap_eV": 4.82, "magnetic_order": "antiferromagnetic"}, "notes_on_the_results": {"notes": ["With 2% less and more volume (steps of 0.02 in ln V), and the shape and atoms relaxed, in the same magnetic order, the pressure changes by +0.63 and −0.53 GPa, which is a bulk modulus of 29.0 GPa. Each 1% of volume changes a by 0.24% and c by 0.52%.", "The r²SCAN+U gap changes by +46 meV when squeezed and by −45 meV when stretched, so dE/d ln V is −2.28 eV and dE/dP is 78.5 meV per GPa.", "The least direct gap changes by +50 meV when squeezed and by −49 meV when stretched, so its dE/d ln V is −2.47 eV and its dE/dP is 85.0 meV per GPa.", "The integral of the spin density's size, which is 0.70 μB per atom, changes by −0.06% when squeezed and by +0.06% when stretched, so d ln m/d ln V is 0.03."]}, "run_times": {"this_property": ["r²SCAN+U relaxation in a fixed cell, 6 runs (14 atoms, 120 k-points, spin-polarised): from 15 s to 25 s (both of those: 3 steps) on 16 vCPUs (Intel Xeon), summing to 1.9 min.", "r²SCAN+U single point with band energies, 3 runs (14 atoms, 120 k-points, bands at 53 k-points, spin-polarised): 14 to 24 s each on 16 vCPUs (Intel Xeon), summing to 59 s.", "Together these used 45 vCPU-minutes."]}}